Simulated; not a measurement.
{"formula": "Cr2NiIr", "space_group": "Pmm2", "property": "relaxed structure and formation energy", "method": {"name": "r²SCAN", "program": "dft", "known_error": "On magnetic metals in our tests, it missed measured formation enthalpies by 0.08 eV per atom and volumes by 2% on average. Its competing phases and elements may have used any of our builds. Put on one zero, their energies agreed within 0.13 meV per atom in nine of ten, but about one magnetic run in fifty ended in another state."}, "notes": ["A learned potential took the relaxation's first steps, and DFT finished it. No distortion of lower symmetry was looked for, except any that an order of spins or orbitals brings, so the crystal may be unstable against one.", "The values with spin–orbit coupling rest on a further run, with no atom moved and the spins started along c. All the others leave it out.", "The hull is built from a list of measured and predicted phases of these elements, in the same method. Most of those were relaxed by a learned potential and then loosely by DFT, which in a few left the potential's cell as it was.", "In our tests the cohesive energies of 22 transition metals missed by 0.4 eV per atom on average, and a compound carries its elements' errors in proportion.", "The states at the Fermi level are averaged over about 0.1 eV.", "A label such as Cr1 counts that element's sites, in the structure's order.", "The formation energy is relative to antiferromagnetic bcc Cr, ferromagnetic fcc Ni and fcc Ir.", "Our list of phases has no other structure of this formula, so none was compared.", "r²SCAN puts the magnetic metals Cr, Fe and Co too low in energy beside many of their compounds, so one that has been made can seem unstable, most of all where that element is among its competing phases. In our tests, the formation energies of CoSb, Co₂P, Zr₂Co, HfCo₂, FeGe, FeSi and Cr₃Si lay about 0.1 to 0.2 eV per atom above measured ones, but those of Pt's alloys with Cr or Fe (CrPt₃, FePt, FePt₃ and Fe₃Pt) lay about as far below.", "r²SCAN can give a metal moments that are too large, or that the real one lacks, and can choose the wrong order.", "r²SCAN's large moments on Cr made several metals' volumes over 5% too large in our tests."], "values": {"formation_energy_eV_per_atom": -0.086, "energy_above_hull_meV_per_atom": 39, "cohesive_energy_eV_per_atom": 4.77, "band_gap_eV": 0.0, "states_at_fermi_level_per_eV_per_atom": 0.96, "unenhanced_sommerfeld_coefficient_mJ_per_K2_per_mol_of_atoms": 2.27, "density_g_per_cm3": 11.47, "volume_Å3_per_atom": 12.85, "magnetic_order": "antiferromagnetic", "kind_of_order_is_decided_in_this_method": true, "net_moment_μB_per_formula_unit": 0.0, "formation_energy_with_spin_orbit_eV_per_atom": -0.087, "band_gap_with_spin_orbit_eV": 0.0, "states_at_fermi_level_with_spin_orbit_per_eV_per_atom": 0.96, "dimensions_of_bonding": 3, "is_polar": true, "nearest_neighbours_Å": {"Cr–Ni": 2.58, "Cr–Ir": 2.6}, "neighbours": {"Cr1": "4 Ir at 2.60 Å, 4 Cr (2 at 2.62 and 2 at 2.68 Å) and 4 Ni (2 at 2.63 and 2 at 2.67 Å) [anticuboctahedron]", "Cr2": "4 Ni at 2.58 Å, 4 Ir (2 at 2.60 and 2 at 2.70 Å) and 4 Cr (2 at 2.62 and 2 at 2.68 Å) [anticuboctahedron]", "Ni": "8 Cr (4 at 2.58, 2 at 2.63 and 2 at 2.67 Å), 2 Ir at 2.60 Å and 2 Ni at 2.68 Å [anticuboctahedron]", "Ir": "8 Cr (6 at 2.60 and 2 at 2.70 Å), 2 Ni at 2.60 Å and 2 Ir at 2.68 Å [anticuboctahedron]"}, "lowest_mixture_of_other_formulas": [{"formula": "CrIr", "space_group": "Pmma", "share_of_atoms": 0.5, "formation_energy_eV_per_atom": -0.249, "structure_is_by_analogy": true}, {"formula": "Cr", "share_of_atoms": 0.25}, {"formula": "Ni", "share_of_atoms": 0.25}], "energy_above_that_mixture_meV_per_atom": 39}, "structure": {"cell": {"a": 2.679, "b": 4.193, "c": 4.575}, "sites": [["Cr", "1a", 0, 0, 0], ["Cr", "1b", 0, 0.5, 0.3444], ["Ni", "1c", 0.5, 0, 0.4953], ["Ir", "1d", 0.5, 0.5, 0.8326]], "relaxed_in": "r²SCAN", "before_relaxation": {"source": "a calculated one from the Alexandria database", "space_group": "Pmm2", "cell": {"a": 2.622, "b": 4.116, "c": 4.541}, "sites": [["Cr", "1a", 0, 0, 0], ["Cr", "1b", 0, 0.5, 0.3258], ["Ni", "1c", 0.5, 0, 0.4759], ["Ir", "1d", 0.5, 0.5, 0.8207]]}}, "run_times": {"relaxation_and_ground_state": ["The learned potential PET-OMat, first guess at the structure, which DFT may not use (4 atoms): 5 s on 4 vCPUs (AMD EPYC).", "r²SCAN single point (4 atoms, 200 k-points, spin-polarised): 87 s on 4 vCPUs (Intel Xeon).", "r²SCAN relaxation, 6 runs (spin-polarised): from 8 s (4 atoms, 756 k-points, 4 steps) to 45 s (4 atoms, 3,840 k-points, 6 steps) on 16 vCPUs (Intel Xeon), summing to 2.4 min.", "r²SCAN relaxation, 2 runs (4 atoms): 18 s (770 k-points, 4 steps) and 20 s (756 k-points, 7 steps) on 4 vCPUs (Intel Xeon).", "r²SCAN single point, 12 runs (light settings): from 9 s (4 atoms, 840 k-points) to 46 s (8 atoms, 420 k-points, spin-polarised) on 4 vCPUs (Intel Xeon), summing to 5.0 min.", "r²SCAN single point, 5 runs (8 atoms, spin-polarised): from 12 s (448 k-points, light settings) to 23 s (864 k-points) on 16 vCPUs (Intel Xeon), summing to 81 s.", "r²SCAN single point with band energies (8 atoms, 864 k-points, bands at 325 k-points, spin-polarised): 50 s on 16 vCPUs (Intel Xeon).", "r²SCAN single point with density of states (8 atoms, 216 k-points, 1,728-point k-mesh for the density of states, spin-polarised): 16 s on 16 vCPUs (Intel Xeon).", "r²SCAN+SOC single point with density of states (8 atoms, 216 k-points, 1,728-point k-mesh for the density of states): 34 s on 16 vCPUs (Intel Xeon).", "Together these used 1.9 vCPU-hours."]}}